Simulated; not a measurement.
{"series": "on β-Si₃N₄(0001) with 6.0 NH₂ and 6.0 NH per nm²: first SiH₂L₂ binds at N–H and loses L as HL; and in this step the grafted group loses L as HL to another N–H", "what_changes": "the ligand L", "about": "These values are gathered from the members' own records, and the series may have further members that aren't given here. A pair of members is compared in the methods that have both. The methods disagree on it if two put it in opposite orders, each by more than any stated margin, and it's otherwise too close to tell if one is within that margin. Signs are counted likewise. A percentage is null where the mean size is within the margin. Agreement between methods doesn't show that they're right.", "quantities": [{"quantity": "the barrier from the lowest earlier minimum on the surface to the saddle, in eV", "methods_and_checks": ["Plane-wave PAW DFT on slabs in the DFT code, with no zero-point terms. A learned potential proposed the structures, r²SCAN+rVV10 converged them, and any other method is a single point on those. This sort of step missed our check against measurements. Against 4 measured apparent activation energies, of silanes with silica's OH and of water with Al–CH₃, with zero-point terms added, r²SCAN+rVV10 was off by 0.27 eV on average (31% of their mean size), and too low in 2. On the same structures the error was 0.26 eV (30%) in HSE06-D3(BJ), 0.28 eV (33%) in rev-vdW-DF2, 0.48 eV (56%) in RPBE. Of 5 differences over 0.3 eV between those cases, r²SCAN+rVV10 had the right sign in 3, and was off by 0.45 eV (55%) on average. One reference was measured in supercritical CO₂, and one is our slope through two measured rates. No barrier of a metal precursor, or on a nitride, was checked. As a rough test of energies, one molecule's ligand exchanges in r²SCAN+rVV10 released this share of a whole cycle's measured heat, which includes the film's condensation: 72% for Al₂O₃. RPBE has no dispersion term, so can put a state that dispersion binds, as it does a large adsorbed molecule, far too high. The methods' agreement is therefore also counted without it. A value “on a cluster” is a hybrid's on the slab, corrected to the named method on a cluster that is cut from it, and so isn't independent of that hybrid's."], "members": [{"member": "Cl", "note": "Its own record lists a doubt. Its step draws two distant sites together, and its energies may be far lower at a closer pair. Its largest rise ends at a product far above its lowest.", "r²SCAN+rVV10": 1.74, "CCSD(T) on a cluster": 1.82, "HSE06-D3(BJ)": 1.76, "rev-vdW-DF2": 1.66, "RPBE": 1.59, "ωB97M-V": 1.76}, {"member": "I", "r²SCAN+rVV10": 0.74, "CCSD(T) on a cluster": 0.75, "HSE06-D3(BJ)": 0.66, "rev-vdW-DF2": 0.8, "RPBE": 1.16, "ωB97M-V": 0.66}, {"member": "NEt₂", "r²SCAN+rVV10": 1.9, "CCSD(T) on a cluster": 2.03, "HSE06-D3(BJ)": 1.83, "rev-vdW-DF2": 1.86, "RPBE": 2.34, "ωB97M-V": 2.04}, {"member": "NHtBu", "r²SCAN+rVV10": 2.05, "CCSD(T) on a cluster": 2.1, "HSE06-D3(BJ)": 1.97, "rev-vdW-DF2": 1.99, "RPBE": 2.36, "ωB97M-V": 2.08}], "agreement": {"margin": 0.03, "all methods but CCSD(T) on a cluster and RPBE": {"on_each_member's_sign": {"agree": 4, "disagree": 0}, "on_each_pair's_order": {"agree": 6, "disagree": 0}}, "all methods": {"on_each_member's_sign": {"agree": 4, "disagree": 0}, "on_each_pair's_order": {"agree": 5, "disagree": 0, "too_close_to_tell": 1}}, "HSE06-D3(BJ) against r²SCAN+rVV10": {"on_each_member's_sign": {"agree": 4, "disagree": 0}, "on_each_pair's_order": {"agree": 6, "disagree": 0}, "mean_difference": -0.0525, "mean_absolute_difference_as_percent_of_the_mean_size": 3.9, "mean_absolute_difference_in_changes_between_members_as_percent_of_their_mean_size": 7.6}, "rev-vdW-DF2 against r²SCAN+rVV10": {"on_each_member's_sign": {"agree": 4, "disagree": 0}, "on_each_pair's_order": {"agree": 6, "disagree": 0}, "mean_difference": -0.03, "mean_absolute_difference_as_percent_of_the_mean_size": 3.7, "mean_absolute_difference_in_changes_between_members_as_percent_of_their_mean_size": 10.8}, "ωB97M-V against r²SCAN+rVV10": {"on_each_member's_sign": {"agree": 4, "disagree": 0}, "on_each_pair's_order": {"agree": 6, "disagree": 0}, "mean_difference": 0.0275, "mean_absolute_difference_as_percent_of_the_mean_size": 4.2, "mean_absolute_difference_in_changes_between_members_as_percent_of_their_mean_size": 16.4}, "CCSD(T) on a cluster against r²SCAN+rVV10": {"on_each_member's_sign": {"agree": 4, "disagree": 0}, "on_each_pair's_order": {"agree": 6, "disagree": 0}, "mean_difference": 0.0675, "mean_absolute_difference_as_percent_of_the_mean_size": 4.2, "mean_absolute_difference_in_changes_between_members_as_percent_of_their_mean_size": 9.5}, "RPBE against r²SCAN+rVV10": {"on_each_member's_sign": {"agree": 4, "disagree": 0}, "on_each_pair's_order": {"agree": 5, "disagree": 0, "too_close_to_tell": 1}, "mean_difference": 0.255, "mean_absolute_difference_as_percent_of_the_mean_size": 20.5, "mean_absolute_difference_in_changes_between_members_as_percent_of_their_mean_size": 46.0}}}, {"quantity": "the largest rise on the whole way from the reactants to the products, any desorption included, in eV", "methods_and_checks": ["Plane-wave PAW DFT on slabs in the DFT code, with no zero-point terms. A learned potential proposed the structures, r²SCAN+rVV10 converged them, and any other method is a single point on those. This sort of step missed our check against measurements. Against 4 measured apparent activation energies, of silanes with silica's OH and of water with Al–CH₃, with zero-point terms added, r²SCAN+rVV10 was off by 0.27 eV on average (31% of their mean size), and too low in 2. On the same structures the error was 0.26 eV (30%) in HSE06-D3(BJ), 0.28 eV (33%) in rev-vdW-DF2, 0.48 eV (56%) in RPBE. Of 5 differences over 0.3 eV between those cases, r²SCAN+rVV10 had the right sign in 3, and was off by 0.45 eV (55%) on average. One reference was measured in supercritical CO₂, and one is our slope through two measured rates. No barrier of a metal precursor, or on a nitride, was checked. As a rough test of energies, one molecule's ligand exchanges in r²SCAN+rVV10 released this share of a whole cycle's measured heat, which includes the film's condensation: 72% for Al₂O₃. RPBE has no dispersion term, so can put a state that dispersion binds, as it does a large adsorbed molecule, far too high. The methods' agreement is therefore also counted without it. A value “on a cluster” is a hybrid's on the slab, corrected to the named method on a cluster that is cut from it, and so isn't independent of that hybrid's."], "members": [{"member": "Cl", "note": "Its own record lists a doubt. Its step draws two distant sites together, and its energies may be far lower at a closer pair. Its largest rise ends at a product far above its lowest.", "r²SCAN+rVV10": 1.93, "CCSD(T) on a cluster": 1.85, "HSE06-D3(BJ)": 1.93, "rev-vdW-DF2": 1.82, "RPBE": 1.6, "ωB97M-V": 1.86}, {"member": "I", "r²SCAN+rVV10": 1.08, "CCSD(T) on a cluster": 0.93, "HSE06-D3(BJ)": 1.19, "rev-vdW-DF2": 1.03, "RPBE": 1.16, "ωB97M-V": 0.97}, {"member": "NEt₂", "r²SCAN+rVV10": 1.9, "CCSD(T) on a cluster": 2.03, "HSE06-D3(BJ)": 1.83, "rev-vdW-DF2": 1.86, "RPBE": 2.34, "ωB97M-V": 2.04}, {"member": "NHtBu", "r²SCAN+rVV10": 2.05, "CCSD(T) on a cluster": 2.1, "HSE06-D3(BJ)": 1.97, "rev-vdW-DF2": 1.99, "RPBE": 2.36, "ωB97M-V": 2.08}], "agreement": {"margin": 0.03, "all methods but CCSD(T) on a cluster and RPBE": {"on_each_member's_sign": {"agree": 4, "disagree": 0}, "on_each_pair's_order": {"agree": 5, "disagree": 1}}, "all methods": {"on_each_member's_sign": {"agree": 4, "disagree": 0}, "on_each_pair's_order": {"agree": 4, "disagree": 1, "too_close_to_tell": 1}}, "HSE06-D3(BJ) against r²SCAN+rVV10": {"on_each_member's_sign": {"agree": 4, "disagree": 0}, "on_each_pair's_order": {"agree": 5, "disagree": 0, "too_close_to_tell": 1}, "mean_difference": -0.01, "mean_absolute_difference_as_percent_of_the_mean_size": 3.7, "mean_absolute_difference_in_changes_between_members_as_percent_of_their_mean_size": 21.8}, "rev-vdW-DF2 against r²SCAN+rVV10": {"on_each_member's_sign": {"agree": 4, "disagree": 0}, "on_each_pair's_order": {"agree": 5, "disagree": 0, "too_close_to_tell": 1}, "mean_difference": -0.065, "mean_absolute_difference_as_percent_of_the_mean_size": 3.7, "mean_absolute_difference_in_changes_between_members_as_percent_of_their_mean_size": 7.5}, "ωB97M-V against r²SCAN+rVV10": {"on_each_member's_sign": {"agree": 4, "disagree": 0}, "on_each_pair's_order": {"agree": 5, "disagree": 0, "too_close_to_tell": 1}, "mean_difference": -0.0025, "mean_absolute_difference_as_percent_of_the_mean_size": 5.0, "mean_absolute_difference_in_changes_between_members_as_percent_of_their_mean_size": 28.9}, "CCSD(T) on a cluster against r²SCAN+rVV10": {"on_each_member's_sign": {"agree": 4, "disagree": 0}, "on_each_pair's_order": {"agree": 5, "disagree": 0, "too_close_to_tell": 1}, "mean_difference": -0.0125, "mean_absolute_difference_as_percent_of_the_mean_size": 5.9, "mean_absolute_difference_in_changes_between_members_as_percent_of_their_mean_size": 33.0}, "RPBE against r²SCAN+rVV10": {"on_each_member's_sign": {"agree": 4, "disagree": 0}, "on_each_pair's_order": {"agree": 4, "disagree": 0, "too_close_to_tell": 2}, "mean_difference": 0.125, "mean_absolute_difference_as_percent_of_the_mean_size": 16.7, "mean_absolute_difference_in_changes_between_members_as_percent_of_their_mean_size": 86.4}}}, {"quantity": "the reaction energy, in eV", "methods_and_checks": ["Plane-wave PAW DFT on slabs in the DFT code, with no zero-point terms. A learned potential proposed the structures, r²SCAN+rVV10 converged them, and any other method is a single point on those. This sort of step missed our check against measurements. Against 4 measured apparent activation energies, of silanes with silica's OH and of water with Al–CH₃, with zero-point terms added, r²SCAN+rVV10 was off by 0.27 eV on average (31% of their mean size), and too low in 2. On the same structures the error was 0.26 eV (30%) in HSE06-D3(BJ), 0.28 eV (33%) in rev-vdW-DF2, 0.48 eV (56%) in RPBE. Of 5 differences over 0.3 eV between those cases, r²SCAN+rVV10 had the right sign in 3, and was off by 0.45 eV (55%) on average. One reference was measured in supercritical CO₂, and one is our slope through two measured rates. No barrier of a metal precursor, or on a nitride, was checked. As a rough test of energies, one molecule's ligand exchanges in r²SCAN+rVV10 released this share of a whole cycle's measured heat, which includes the film's condensation: 72% for Al₂O₃. RPBE has no dispersion term, so can put a state that dispersion binds, as it does a large adsorbed molecule, far too high. The methods' agreement is therefore also counted without it. A value “on a cluster” is a hybrid's on the slab, corrected to the named method on a cluster that is cut from it, and so isn't independent of that hybrid's."], "members": [{"member": "Cl", "note": "Its own record lists a doubt. Its step draws two distant sites together, and its energies may be far lower at a closer pair. Its largest rise ends at a product far above its lowest.", "r²SCAN+rVV10": 1.18, "HSE06-D3(BJ)": 1.14, "rev-vdW-DF2": 1.15, "RPBE": 1.13, "ωB97M-V": 1.08}, {"member": "I", "r²SCAN+rVV10": 1.08, "CCSD(T) on a cluster": 0.93, "HSE06-D3(BJ)": 1.12, "rev-vdW-DF2": 1.03, "RPBE": 0.99, "ωB97M-V": 0.95}, {"member": "NEt₂", "r²SCAN+rVV10": 0.69, "CCSD(T) on a cluster": 0.66, "HSE06-D3(BJ)": 0.63, "rev-vdW-DF2": 0.65, "RPBE": 0.08, "ωB97M-V": 0.66}, {"member": "NHtBu", "r²SCAN+rVV10": 0.66, "CCSD(T) on a cluster": 0.61, "HSE06-D3(BJ)": 0.61, "rev-vdW-DF2": 0.62, "RPBE": 0.23, "ωB97M-V": 0.61}], "agreement": {"margin": 0.03, "all methods but RPBE and CCSD(T) on a cluster": {"on_each_member's_sign": {"agree": 4, "disagree": 0}, "on_each_pair's_order": {"agree": 4, "disagree": 0, "too_close_to_tell": 2}}, "all methods": {"on_each_member's_sign": {"agree": 4, "disagree": 0}, "on_each_pair's_order": {"agree": 4, "disagree": 1, "too_close_to_tell": 1}}, "HSE06-D3(BJ) against r²SCAN+rVV10": {"on_each_member's_sign": {"agree": 4, "disagree": 0}, "on_each_pair's_order": {"agree": 4, "disagree": 0, "too_close_to_tell": 2}, "mean_difference": -0.0275, "mean_absolute_difference_as_percent_of_the_mean_size": 5.3, "mean_absolute_difference_in_changes_between_members_as_percent_of_their_mean_size": 15.9}, "rev-vdW-DF2 against r²SCAN+rVV10": {"on_each_member's_sign": {"agree": 4, "disagree": 0}, "on_each_pair's_order": {"agree": 5, "disagree": 0, "too_close_to_tell": 1}, "mean_difference": -0.04, "mean_absolute_difference_as_percent_of_the_mean_size": 4.4, "mean_absolute_difference_in_changes_between_members_as_percent_of_their_mean_size": 3.1}, "ωB97M-V against r²SCAN+rVV10": {"on_each_member's_sign": {"agree": 4, "disagree": 0}, "on_each_pair's_order": {"agree": 5, "disagree": 0, "too_close_to_tell": 1}, "mean_difference": -0.0775, "mean_absolute_difference_as_percent_of_the_mean_size": 8.6, "mean_absolute_difference_in_changes_between_members_as_percent_of_their_mean_size": 17.9}, "RPBE against r²SCAN+rVV10": {"on_each_member's_sign": {"agree": 4, "disagree": 0}, "on_each_pair's_order": {"agree": 5, "disagree": 0, "too_close_to_tell": 1}, "mean_difference": -0.295, "mean_absolute_difference_as_percent_of_the_mean_size": 32.7, "mean_absolute_difference_in_changes_between_members_as_percent_of_their_mean_size": 103.6}, "CCSD(T) on a cluster against r²SCAN+rVV10": {"on_each_member's_sign": {"agree": 3, "disagree": 0}, "on_each_pair's_order": {"agree": 2, "disagree": 0, "too_close_to_tell": 1}, "mean_difference": -0.0767, "mean_absolute_difference_as_percent_of_the_mean_size": 9.5, "mean_absolute_difference_in_changes_between_members_as_percent_of_their_mean_size": 28.6}}}]}